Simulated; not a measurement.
{"material": "amorphous Sb₅₂Se₂₁Te₁₄S₁₃", "family": "selector and phase-change alloys", "design": {"base": "Sb", "second": "Te", "second_percent": 14, "third": "Se", "third_percent": 21, "fourth": "S", "fourth_percent": 13}, "nominal_atomic_percent": {"S": 13.0, "Sb": 52.0, "Se": 21.0, "Te": 14.0}, "method": "One cell of this glass, which learned potentials quenched from the melt and DFT then relaxed. One cell's values scatter about the glass's. The melts were cooled under a load, which was chosen to bring six trial glasses near their measured densities. So fast a quench leaves more disorder than a real glass has, and the composition may really crystallise or unmix. VASP then calculated the cells in r²SCAN+rVV10 at one k-point, without spin. A learned potential proposes how the ions follow a strain or a field, and directions in which it slides are pinned. That can leave one cell's modulus a fifth too high. The moduli are Voigt's averages, an upper bound. Neighbours are counted within 0.4 Å of the sum of their covalent radii but not across four-membered rings, and their means are over the atoms. The mean bond length averages each kind of bond's median. The formation energy is from the elements' crystals and molecules, with no correction. The electrons' responses are plain r²SCAN's. The spectrum is of independent electrons on a finer mesh, with the empty bands raised by HSE06's shift. Tauc's line is fitted where α is 100,000 to 400,000 per cm. The index is at 1550 nm, from that spectrum alone. The index leaves out the defects' absorption, below the Tauc gap or under 0.25 eV in r²SCAN. A nearly gapless cell's index can be a fifth from the others'.", "check_against_measurements": {"summary": "Against measurements on chalcogenide films and glasses, this method's mean error, and its root-mean-square error in a change, were: density 3% low and 4% (32 cases, and 1 with no value); Young's modulus 14% low and 20% (32 cases); index 7% high and 11% (18 cases); dielectric constant κ 4% high and 24% (8 cases, and 2 with no value); Tauc gap 22% low and 29% (27 cases). Over amorphous materials of all sorts, they were 1% high and 2% for 50 bond lengths, and 1% high and 13% for 53 coordination numbers. Between like materials the Tauc gap did no better than predicting no change. There were too few cases to judge dielectric constant κ. No formation energy or thermal conductivity was compared.", "properties": {"density": {"bar": "met", "least_change_taken_as_resolved": "10%"}, "Young's modulus": {"bar": "missed, with an error in a change of 20%, against a bar of 13% and 44% for predicting no change", "least_change_taken_as_resolved": "22%"}, "refractive index": {"bar": "missed, with an error in a change of 11%, against a bar of 3.5% and 22% for predicting no change", "least_change_taken_as_resolved": "13%"}, "mean bond length": {"bar": "missed, with an error in a change of 2.7% among films, against a bar of 2% and 22% for predicting no change", "least_change_taken_as_resolved": "4%"}, "mean coordination number": {"bar": "missed, with an error in a change of 13% (15% among films), against a bar of 10% and 69% for predicting no change", "least_change_taken_as_resolved": "17%"}}, "failed": {"Tauc gap, between like materials": "an error in a change of 29%, against a bar of 9% and 24% for predicting no change"}}, "atoms_in_the_cell": {"S": 13, "Sb": 52, "Se": 21, "Te": 14}, "density_g_per_cm3": 5.364, "youngs_modulus_gpa": 20.845, "mean_coordination": 2.68, "mean_bond_length_angstrom": 2.735, "formation_energy_ev_per_atom": -0.074, "refractive_index": 4.17, "tauc_gap_ev": 0.915, "bulk_modulus_gpa": 16.544, "shear_modulus_gpa": 8.08, "hse06_gap_between_levels_at_gamma_ev": 1.029, "failures": ["It gave no response to a field. Its Born charges missed their sum rule by over 0.1 e an atom, as a stalled run's can, and it is left out."], "structure_from_the_learned_potential": {"cubic_cell_side_angstrom": 14.479, "positions_angstrom": {"S": [[3.029, 10.274, 3.335], [9.298, 5.996, 12.381], [7.167, 2.544, 8.332], [14.27, 4.157, 2.349], [0.672, 4.894, 5.712], [3.444, 8.357, 0.348], [2.119, 14.086, 11.496], [2.626, 5.483, 12.333], [1.304, 1.498, 4.027], [3.402, 0.741, 8.364], [1.214, 10.698, 11.098], [7.082, 10.92, 11.656], [0.201, 6.759, 0.579]], "Sb": [[1.192, 8.679, 13.865], [12.755, 10.811, 7.256], [4.68, 10.406, 11.642], [5.378, 6.504, 2.964], [10.913, 10.855, 4.88], [8.201, 8.201, 12.08], [12.74, 1.605, 12.172], [8.332, 4.398, 10.739], [13.163, 9.89, 0.96], [10.928, 13.744, 8.827], [9.496, 7.829, 1.489], [3.917, 7.3, 5.345], [4.081, 10.644, 1.133], [10.455, 3.348, 2.872], [10.339, 10.826, 1.777], [10.17, 12.58, 13.885], [13.764, 1.763, 2.634], [3.382, 1.43, 0.173], [4.345, 9.633, 7.044], [12.014, 7.697, 13.889], [13.581, 2.265, 7.968], [11.941, 5.226, 6.311], [7.854, 0.71, 1.351], [9.401, 4.851, 0.618], [11.405, 13.682, 4.573], [0.376, 4.296, 14.408], [1.775, 12.178, 9.229], [4.541, 11.565, 4.841], [1.528, 6.351, 3.91], [7.731, 11.185, 9.212], [5.318, 5.433, 7.08], [1.878, 13.71, 3.295], [2.268, 2.518, 6.974], [4.835, 3.012, 5.566], [13.194, 11.042, 11.216], [6.654, 2.355, 13.759], [1.687, 7.54, 11.203], [13.255, 4.891, 9.16], [8.178, 11.411, 5.755], [9.259, 2.543, 6.846], [9.437, 7.646, 4.354], [0.438, 10.685, 5.357], [6.9, 0.123, 8.785], [10.284, 8.143, 9.16], [4.914, 6.34, 12.669], [11.579, 5.92, 3.508], [7.391, 11.263, 2.07], [3.446, 1.583, 10.662], [7.963, 2.941, 4.203], [7.401, 5.662, 4.852], [3.813, 13.444, 13.194], [0.922, 6.291, 7.798]], "Se": [[6.805, 4.516, 0.787], [12.197, 2.631, 5.696], [7.481, 13.106, 14.308], [5.738, 4.422, 11.102], [9.173, 14.114, 6.733], [12.039, 8.07, 7.285], [2.606, 13.195, 5.731], [4.816, 8.0, 10.573], [10.282, 10.811, 9.471], [7.865, 13.188, 3.828], [5.76, 0.544, 11.207], [8.909, 2.53, 12.474], [1.815, 9.795, 7.659], [9.527, 5.23, 7.304], [4.389, 11.827, 9.457], [13.146, 11.893, 13.731], [2.104, 11.964, 0.133], [8.717, 13.842, 10.492], [13.358, 13.517, 10.472], [6.888, 9.574, 4.235], [10.361, 9.451, 12.73]], "Te": [[2.935, 4.594, 8.836], [0.477, 0.843, 0.18], [11.144, 2.069, 9.59], [13.645, 12.525, 3.057], [7.023, 8.412, 0.235], [13.221, 13.743, 6.734], [10.759, 0.569, 0.61], [3.821, 4.136, 3.193], [4.807, 0.214, 2.262], [0.369, 3.046, 10.909], [12.183, 4.122, 13.488], [13.305, 7.549, 11.329], [7.716, 8.505, 7.994], [13.871, 8.282, 4.279]]}}, "structure_relaxed_by_dft": {"cubic_cell_side_angstrom": 14.667, "positions_angstrom": {"S": [[3.131, 10.196, 3.583], [9.301, 6.052, 12.538], [7.292, 2.655, 8.556], [14.558, 4.195, 2.326], [0.803, 4.794, 5.625], [3.385, 8.286, 0.549], [2.267, 14.174, 11.819], [2.671, 5.656, 12.573], [1.159, 1.413, 4.318], [3.476, 0.91, 8.591], [1.117, 10.863, 11.179], [7.187, 11.04, 11.725], [0.015, 6.891, 0.563]], "Sb": [[1.196, 8.8, 14.183], [13.042, 11.101, 7.296], [4.753, 10.764, 11.568], [5.397, 6.401, 3.048], [11.216, 11.002, 4.986], [8.197, 8.238, 12.257], [13.087, 1.76, 12.183], [8.276, 4.582, 10.74], [12.935, 9.936, 0.99], [10.978, 13.916, 8.837], [9.62, 7.502, 1.465], [4.029, 7.393, 5.426], [4.215, 10.472, 1.378], [10.556, 3.361, 2.98], [10.616, 11.536, 1.805], [10.466, 12.771, 13.848], [13.992, 1.831, 2.705], [3.268, 1.671, 0.187], [4.264, 9.802, 7.433], [11.904, 7.801, 13.953], [13.599, 2.371, 8.047], [11.99, 5.528, 6.528], [8.296, 0.78, 1.013], [9.43, 4.696, 0.59], [11.769, 13.793, 4.529], [0.361, 4.481, 14.561], [1.4, 12.948, 9.84], [4.563, 11.629, 5.068], [1.704, 6.372, 3.92], [7.764, 11.382, 9.285], [5.407, 5.502, 7.16], [1.869, 13.883, 3.468], [2.296, 2.742, 7.25], [4.842, 2.987, 5.814], [13.315, 11.017, 11.375], [6.786, 2.357, 13.729], [1.703, 7.746, 11.481], [13.524, 4.985, 9.205], [8.424, 11.654, 5.783], [9.473, 2.644, 6.996], [9.476, 7.653, 4.31], [0.614, 10.612, 5.553], [6.825, 0.27, 8.854], [10.112, 8.229, 9.144], [4.959, 6.541, 12.787], [11.69, 5.881, 3.675], [7.638, 11.348, 2.055], [3.515, 1.49, 10.955], [8.119, 2.98, 4.34], [7.466, 5.686, 4.927], [4.273, 13.695, 14.132], [0.827, 6.389, 7.54]], "Se": [[6.822, 4.445, 0.69], [12.166, 2.754, 5.862], [7.825, 13.284, 14.322], [5.704, 4.606, 11.207], [9.548, 14.378, 6.685], [11.783, 8.204, 7.223], [2.59, 13.216, 5.888], [4.686, 8.272, 10.698], [10.303, 10.918, 9.435], [8.079, 13.338, 3.785], [5.826, 0.301, 11.285], [8.922, 2.59, 12.291], [1.738, 9.754, 7.863], [9.597, 5.341, 7.481], [4.432, 11.931, 9.277], [13.408, 11.83, 13.908], [2.41, 12.03, 0.326], [8.747, 13.978, 10.384], [13.631, 13.627, 10.678], [7.149, 9.789, 4.234], [10.334, 9.58, 12.819]], "Te": [[2.936, 4.98, 8.906], [0.585, 0.677, 0.409], [11.289, 2.07, 9.778], [14.004, 12.477, 3.125], [7.217, 8.422, 0.332], [13.494, 13.883, 6.829], [11.105, 0.665, 0.233], [3.909, 3.996, 3.343], [4.952, 0.285, 1.983], [0.529, 3.187, 10.932], [12.392, 4.196, 13.563], [13.495, 7.823, 11.496], [7.586, 8.658, 7.986], [14.176, 8.176, 4.554]]}}, "run_times": ["melt and quench on a learned NEP in LAMMPS, and an anneal on PET-MAD-S 1.6, 6 runs (100 atoms): 1,055 to 1,164 s each on 4 vCPUs (AMD EPYC).", "r²SCAN+rVV10 relaxation in VASP, 5 runs (100 atoms): 486 to 1,254 s each on 16 vCPUs (AMD EPYC, Intel Xeon).", "r²SCAN response to a field in VASP, with no result, 2 runs: 5,669 to 9,150 s each on 16 vCPUs (AMD EPYC, Intel Xeon).", "r²SCAN+rVV10 elastic constants in VASP, 5 runs (100 atoms): 1,135 to 1,455 s each on 16 vCPUs (AMD EPYC, Intel Xeon).", "HSE06 levels in VASP, 3 runs (100 atoms): 215 to 236 s each on 16 vCPUs (AMD EPYC, Intel Xeon).", "r²SCAN optical spectrum in VASP, 3 runs (100 atoms): 554 to 963 s each on 16 vCPUs (AMD EPYC, Intel Xeon).", "r²SCAN response to a field in VASP (100 atoms): 10,015 s on 16 vCPUs (AMD EPYC)."]}